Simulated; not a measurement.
{"formula": "SbPS4", "space_group": "P-1", "property": "point defect", "of": {"defect": "Sb vacancy", "site": ["Sb", "2i", 0.085, 0.4965, 0.3203]}, "method": {"name": "HSE06 supercell at one k-point, with the atoms held where r²SCAN+rVV10 left them after a search in PBEsol, and corrected for its size", "program": "VASP 6.6.1, with our DFT code for the band gap and the permittivities, and pydefect 0.10.1 for the correction", "known_error": "This sort of defect wasn't checked systematically, but donors' levels deeper than 0.1 eV were 0.3 eV from measured ones on average, and anion vacancies' 0.5 eV."}, "notes": ["Only the nearest neighbours are listed, so longer bonds may be left out.", "The remaining notes are on the crystal's structure and ground state.", "The gap in r²SCAN+rVV10 is typically 20 to 30% too narrow, by our tests."], "caution": "Some of these results are doubtful; see the notes after them.", "structure": {"cell": {"a": 6.322, "b": 13.014, "c": 22.477, "alpha": 89.91, "beta": 90.07, "gamma": 93.39}, "sites": [["Sb", "2i", 0.085, 0.4965, 0.3203], ["Sb", "2i", 0.1194, 0.773, 0.0878], ["Sb", "2i", 0.1436, 0.9837, 0.342], ["Sb", "2i", 0.3522, 0.9945, 0.8212], ["Sb", "2i", 0.385, 0.2706, 0.5869], ["Sb", "2i", 0.4142, 0.4834, 0.8418], ["P", "2i", 0.066, 0.4323, 0.1751], ["P", "2i", 0.114, 0.7965, 0.4467], ["P", "2i", 0.1411, 0.023, 0.1287], ["P", "2i", 0.3572, 0.9337, 0.6752], ["P", "2i", 0.3999, 0.2946, 0.9451], ["P", "2i", 0.4267, 0.5197, 0.6295], ["S", "2i", 0.0066, 0.5787, 0.1997], ["S", "2i", 0.0317, 0.76, 0.3612], ["S", "2i", 0.0502, 0.9126, 0.1895], ["S", "2i", 0.1194, 0.9032, 0.8997], ["S", "2i", 0.1548, 0.1983, 0.5022], ["S", "2i", 0.1578, 0.9253, 0.6037], ["S", "2i", 0.189, 0.1911, 0.9845], ["S", "2i", 0.2133, 0.6468, 0.8476], ["S", "2i", 0.2424, 0.6308, 0.6615], ["S", "2i", 0.1953, 0.8671, 0.7469], ["S", "2i", 0.2645, 0.4458, 0.5601], ["S", "2i", 0.2671, 0.4364, 0.943], ["S", "2i", 0.211, 0.3665, 0.2474], ["S", "2i", 0.282, 0.938, 0.4431], ["S", "2i", 0.2838, 0.9471, 0.0599], ["S", "2i", 0.2626, 0.424, 0.1036], ["S", "2i", 0.301, 0.6949, 0.4873], ["S", "2i", 0.2962, 0.4068, 0.3998], ["S", "2i", 0.3539, 0.1345, 0.1595], ["S", "2i", 0.3331, 0.7017, 0.0025], ["S", "2i", 0.3852, 0.1469, 0.348], ["S", "2i", 0.4526, 0.0795, 0.7004], ["S", "2i", 0.4726, 0.2599, 0.8594], ["S", "2i", 0.4906, 0.409, 0.6901]], "relaxed_in": "r²SCAN+rVV10", "starting_structure": "a measured one from the Crystallography Open Database"}, "values": {"host_band_gap_eV": 2.75, "stable_charges": [1, -1, -3], "transition_levels": [{"charges": "+1/-1", "above_valence_band_eV": 0.85, "below_conduction_band_eV": 1.9}, {"charges": "-1/-3", "above_valence_band_eV": 1.94, "below_conduction_band_eV": 0.81}]}, "ground_state": {"method": "r²SCAN+rVV10", "program": "our DFT code", "energy_above_hull_meV_per_atom": 0, "magnetic_order": "none"}, "notes_on_the_results": {"notes": ["Charges from +1 to −3 were calculated, in a supercell of 144 atoms whose images lie 12.6 Å apart. There, at one mean-value k-point, away from Γ, VASP relaxed 44 defect structures with PBEsol, and then, with r²SCAN+rVV10, the best at each charge that the defect held. A relaxation stops, often at its first step in the second functional, once it is predicted to gain under 4 meV more in the first or 8 meV in the second, and that gain is counted. One that runs out of steps may have up to 50 meV left. The size correction (after Kumagai and Oba) uses a static permittivity of 7 to 22 by axis. Of three sites it is on the one that is lowest at a charge of −3, by 0.03 and 0.05 eV in PBEsol. Its other charges were started only there, and on another site its levels may differ. Of the six sites that Sb has, only three were calculated.", "VASP then ran HSE06 on six of the defect's structures and on the perfect cell, with the atoms held. Those are the states that were stable in r²SCAN or might become so, and the hybrid hasn't tested any other charge. The valence-band top is the perfect cell's highest level, moved by r²SCAN's step from its k-point to the true top, and the gap of 2.7 eV is HSE06's by our DFT code. These values leave out spin–orbit coupling, which narrows the ground state's gap by 0.04 eV.", "As the Fermi level rises through the gap, the defect's charge goes from +1 to −1, then −3. (+1/−1) lies 0.85 eV above the valence-band top and 1.90 eV below the conduction-band bottom. It takes more than one electron at once (negative U), and there the charge 0 lies 0.29 eV higher. (−1/−3) lies 1.94 eV above the valence-band top and 0.81 eV below the conduction-band bottom. It takes more than one electron at once (negative U), and there the charge −2 lies 0.69 eV higher.", "Counting from the valence-band top, the study from r²SCAN+rVV10's energies, in the same gap, has (+1/−1) at 0.82 eV; (−1/−3) at 1.79 eV.", "At a charge of −3, its 5 nearest S (at first 2.52 to 2.97 Å away) move by up to 0.4 Å outwards and 0.2 Å inwards. At a charge of −1, one S atom nearby moves 1.7 Å towards the site, and then has 1 S at 2.02 Å and 1 P at 2.14 Å, while 2 other S atoms move 0.9 to 1.0 Å. At a charge of +1, one S atom nearby moves 2.0 Å, into the empty site, and then has 2 S at 2.02 to 2.10 Å.", "At a charge of −1 or above, the vacancy's holes can bond the anions around it in many ways. So further starting structures brought those anions together, or moved one towards the empty site. The most promising new structures, if any, were also relaxed in r²SCAN+rVV10, and count where it finds them clearly lower. A still lower one isn't ruled out. Not every starting structure settled in the search for a distortion that traps a hole at a charge of −3, so a lower state at a charge of −2 may have been missed.", "HSE06 often makes so wide a gap too narrow, by a few tenths of an eV or, in the widest, by over 2 eV, so levels may lie further from one edge or both than is given, and one just inside the true gap may be missed."]}, "run_times": {"this_property": ["Our DFT code, r²SCAN single point, 2 runs (72 atoms): 3 s (6 k-points) and 3 s (24 k-points) on one H100 GPU.", "Our DFT code, r²SCAN single point with band energies, 3 runs (72 atoms, 6 k-points): from 24 s (bands at 14 k-points) to 55 s (bands at 32 k-points) on 16 vCPUs (AMD EPYC), summing to 2.2 min.", "Our DFT code, r²SCAN single point with band energies (72 atoms, 12 k-points, bands at 4 k-points): 4 s on one H100 GPU.", "Our DFT code, HSE06 single point (72 atoms, 4 k-points): 5.5 min on 32 vCPUs (AMD EPYC).", "Our DFT code, r²SCAN DFPT Γ-point phonons, permittivity and Born charges with their ground state (72 atoms, 8 k-points, further k-points of its own for the field's response): 53 min on 16 vCPUs (Intel Xeon).", "pydefect, finite-size charge corrections, 64 runs: 2 to 19 s each on 4 vCPUs, summing to 3.8 min.", "Its runs, timed or not, include those on the perfect crystal, and the semilocal search for the defect's structures."]}}